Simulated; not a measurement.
{"what": "Modifying a surface, as before an etch: added H, on bare wurtzite ZnO(10-10)", "coverage": "2 H atoms in the cell, which is 1.5 per nm², or 1/4 for each (1×1) cell of the unreconstructed face", "series": "The coverage changes, through 2, 6, 8, 12, 16 and 24 in the cell.", "method": "Plane-wave PAW DFT in our DFT code, with a smooth cutoff centred on 570 eV, a Γ-centred 2×2 mesh, a dipole correction, and Gaussian smearing of 0.02 eV, extrapolated to zero. Slabs and gases were relaxed in r²SCAN+rVV10. RPBE, rev-vdW-DF2 and HSE06 are single points on the r²SCAN+rVV10 structures and lattice, and of those only rev-vdW-DF2 has dispersion. The cell keeps the untreated lattice, so a modified layer can be strained. Energies have no zero-point, thermal or spin–orbit terms, and none is a barrier. Each slab's energy had a search for lower electronic states, spin-polarised ones included (a lighter one in HSE06). Each gas is the lowest of a few shapes, in each functional's own lowest spin, which needn't be the measured ground state.", "starting_surface": "Zn₆₄O₆₄, over 134.1 Å². The slab was cut from the bulk crystal, with 4 bilayers, of which the lowest 2 are held. Its back is bare and relaxed.", "search": "Basin hopping with short anneals, on the learned potentials PET-MAD-XS and PET-MAD-S (1.6), which have no spin, tried 7,956 structures, with the added atoms on the surface, in its bonds and beneath it. The surface's own atoms could move, but none was added or lost. A structure didn't count if a molecule had come off (but for a hydride that hydrogen bonds hold), if two like added atoms had bonded, if one lay among the held atoms, or if it stood over 6 Å above the starting top. DFT calculated 13 of them and relaxed 8, with PET-MAD-S choosing the optimiser's steps. The lowest in this cell needn't be the real surface's form, nor one that it can reach.", "known_errors": "This surface's values haven't been checked against measurements. On elemental metals, r²SCAN+rVV10 overbound 14 measured adatoms by a mean 12% of their bonds (0.41 eV), and RPBE erred by 5%. Against nine measured enthalpies of reactions among main-group gases, the bare electronic energies were off by a mean 2% (0.16 eV) in r²SCAN+rVV10, 8% in RPBE, 5% in rev-vdW-DF2 and 2% in HSE06. Against four of tungsten's fluorides, which also lack spin–orbit coupling, r²SCAN+rVV10 overbound by a mean 7% (0.9 eV). Removal energies haven't been checked against measurements, and aren't etch rates. They can jump by several eV between coverages, with how well the hole heals. Of about 1,600 whose remaining atoms another calculation also reached, a fifth were over 10% lower with the rest in its lowest known form. RPBE's removal energies can be far below the others'. In one test each on Si, TiN and HfO₂, relaxing the slabs in RPBE at its own volume raised them by 1, 5 and 19% (up to 0.65 eV), which closed under a fifth of that difference. A second search, twice as hard and from another seed, ended over 0.05 eV a cell above or below the first in 3 of 78 plain overlayers, and in 33 of 76 rebuilt layers. Those 33 differed by a median 3% of the mean reaction energy (0.04 eV), and four by over 10%. On the same structures and one k-point, VASP differed from our DFT code by a mean 0.7% in both 173 reaction energies (0.01 eV) and 100 removal energies (0.03 eV).", "lowest_structure_in_r²SCAN+rVV10": "The added atoms lie on the surface, and break none of its back bonds.", "reaction_energies_eV (negative is downhill)": [{"reaction": "1/2 H₂(g) → H(surface)", "mean_from_the_starting_surface": {"r²SCAN+rVV10": -0.3, "RPBE": -0.2, "rev-vdW-DF2": -0.25, "HSE06": -0.29}, "methods_on_its_sign": "they agree"}, {"reaction": "H(g) → H(surface)", "mean_from_the_starting_surface": {"r²SCAN+rVV10": -2.63, "RPBE": -2.49, "rev-vdW-DF2": -2.68, "HSE06": -2.56}, "methods_on_its_sign": "they agree"}], "taking_off_an_atom": {"about": "The energy to take one atom of the surface into the gas, alone or with ligands from within 5 Å. PET-MAD-S ranked up to 12 unlike atoms that have enough within that reach, mostly with only their own and the nearest others, and DFT relaxed what the easiest of those left behind. That had no further search, so each value is an upper bound on its reaction's energy in this cell. A lone atom was taken from a modified site. Bonds and moves are net changes, since a like atom can drop into the hole. Only these products were tried.", "from_this_surface": [{"leaves_as": "H₂O(g)", "its_unpaired_electrons_in_r²SCAN+rVV10": 0, "energy_eV": {"r²SCAN+rVV10": 1.28, "RPBE": 0.37, "rev-vdW-DF2": 0.9, "HSE06": 1.01}, "methods_on_the_sign": "they agree", "bonds_cut": {"Zn–O": 3, "O–H": 1, "Zn–H": 1}, "net_bonds_gained_by_the_rest": {"Zn–Zn": 2}, "its_ligands": "It had none of its 2 ligands, and took 2 from other atoms.", "atoms_tried": 3, "largest_move_of_the_rest_Å": 0.77}]}, "the_modified_layer": {"about": "All in r²SCAN+rVV10, as means over each group. For the surface's own atoms, two numbers are the values before and after the modification. Bonds are judged by distance. A back bond joins two of the starting surface's atoms, other than H and terminal groups, and counts as broken once it's 25% longer or another atom has gone into it. ICOHP (more negative for a stronger covalent bond, and not a bond energy) and the bond order ICOBI come from our DFT code's own, still provisional projection, and compare only between bonds of the same elements. Bader's charges are left out where their basins are in doubt. Löwdin's depend on the projection, and show only trends.", "added_atoms": [{"atoms": "1 H, bonded to 1 O", "height_over_those_Å": 0.94, "Bader_charge_e": 0.58, "Löwdin_charge_e": 0.41, "H–O": {"length_Å": 0.965, "ICOHP_eV": -9.34, "ICOBI": 0.8}}, {"atoms": "1 H, bonded to 1 Zn", "height_over_those_Å": 1.53, "Bader_charge_e": -0.36, "Löwdin_charge_e": -0.46, "H–Zn": {"length_Å": 1.535, "ICOHP_eV": -3.18, "ICOBI": 0.6}}], "lowest_and_highest_added_atom_over_the_starting_top_Å": [0.9, 1.8], "mean_distance_to_the_nearest_like_added_atom_Å": {"H": 2.64}, "the_surface's_atoms": [{"atoms": "1 O, bonded to 1 H of the added atoms", "rise_Å": -0.04, "Bader_charge_e": [-1.24, -1.25], "change_of_Löwdin_charge_e": 0.23, "back_bonds_an_atom": {"before": 3.0, "kept": 3.0}, "kept_back_bonds": {"to": "Zn", "length_Å": [1.885, 2.056], "ICOHP_eV": [-2.56, -1.57], "ICOBI": [0.339, 0.181]}}, {"atoms": "1 Zn, bonded to 1 H of the added atoms", "rise_Å": 0.61, "Bader_charge_e": [1.24, 1.03], "change_of_Löwdin_charge_e": -0.16, "back_bonds_an_atom": {"before": 3.0, "kept": 3.0}, "kept_back_bonds": {"to": "O", "length_Å": [1.888, 2.068], "ICOHP_eV": [-2.41, -1.4], "ICOBI": [0.328, 0.163]}}], "broken_back_bonds_in_the_cell": 0}, "levels_eV": {"about": "The edges are the highest filled and lowest empty levels on the mesh, from the vacuum over the top face. The whole slab's are often states of its untreated back. They are a thin slab's, which may be surface states, and aren't the bulk's ionisation energy or electron affinity.", "edges": {"r²SCAN+rVV10": {"before": {"whole_slab": [-5.91, -4.65]}, "after": {"whole_slab": [-6.05, -4.73]}}, "HSE06": {"before": {"whole_slab": [-6.7, -4.17]}, "after": {"whole_slab": [-6.87, -4.28]}}}, "rise_of_the_vacuum_level_over_the_held_atoms'_potential": {"r²SCAN+rVV10": 0.12, "RPBE": 0.12, "rev-vdW-DF2": 0.08, "HSE06": 0.15}}, "other_structures": {"others_that_r²SCAN+rVV10_relaxed_to_within_0.01_to_0.2_eV_a_cell": 0, "some_with_other_sites_or_bonds (which needn't be the next lowest)": [{"r²SCAN+rVV10_energy_above_this_one_eV_a_cell": 1.33, "added_atoms": "2 H bonded to 1 O. Broken bonds of the surface's own: 1."}]}, "structure": {"about": "Relaxed in r²SCAN+rVV10, in Cartesian Å, and without its 64 deepest atoms.", "cell": [[12.903, 0.0, 0.0], [0.0, 10.392, 0.0], [0.0, 0.0, 29.0]], "added": ["H 11.30 2.29 13.12", "H 11.29 4.77 12.22"], "others": ["Zn 11.29 2.39 11.59", "O 8.07 4.55 11.34", "O 1.60 4.55 11.34", "O 4.84 4.56 11.32", "O 4.84 9.75 11.30", "O 1.61 9.77 11.30", "O 8.07 9.77 11.30", "O 11.29 4.56 11.28", "O 11.29 9.76 11.27", "Zn 1.57 2.72 11.01", "Zn 8.11 2.72 11.01", "Zn 4.84 2.75 10.98", "Zn 4.84 7.94 10.96", "Zn 1.61 7.96 10.96", "Zn 8.08 7.96 10.96", "Zn 11.29 7.96 10.92", "Zn 3.22 5.16 10.52", "Zn 6.46 5.16 10.52", "Zn 3.23 10.37 10.50", "Zn 6.45 10.37 10.49", "Zn 0.00 0.02 10.49", "Zn 9.68 0.02 10.49", "Zn 9.60 5.15 10.40", "Zn 0.07 5.15 10.40", "O 9.75 1.98 10.38", "O 12.84 1.98 10.38", "O 3.21 1.95 10.37", "O 6.47 1.95 10.37", "O 3.22 7.13 10.36", "O 6.46 7.13 10.36", "O 0.00 7.11 10.34", "O 9.68 7.11 10.34", "O 3.22 4.54 8.56", "O 6.46 4.54 8.56", "O 0.00 9.74 8.55", "O 9.67 9.74 8.55", "O 3.22 9.73 8.55", "O 6.45 9.73 8.55", "O 9.69 4.54 8.53", "O 12.89 4.54 8.53", "Zn 9.72 2.56 8.49", "Zn 12.86 2.56 8.49", "Zn 3.22 2.58 8.45", "Zn 6.46 2.58 8.45", "Zn 3.23 7.78 8.44", "Zn 6.45 7.78 8.44", "Zn 9.67 7.79 8.43", "Zn 0.01 7.79 8.43", "Zn 4.84 5.15 7.65", "Zn 4.84 10.36 7.64", "Zn 11.29 10.35 7.64", "Zn 1.61 10.37 7.64", "Zn 8.06 10.37 7.64", "Zn 1.62 5.15 7.63", "Zn 8.06 5.15 7.63", "Zn 11.29 5.17 7.62", "O 8.09 1.95 7.57", "O 1.60 1.95 7.57", "O 4.84 1.94 7.57", "O 11.29 7.14 7.56", "O 4.84 7.12 7.56", "O 1.62 7.12 7.56", "O 8.07 7.12 7.56", "O 11.29 1.93 7.54"]}, "run_times": ["r²SCAN+rVV10 relaxation of the starting surface in our DFT code, with other functionals' single points (128 atoms): 846 s on 16 vCPUs (AMD EPYC).", "r²SCAN+rVV10 relaxations of a gas in our DFT code, with other functionals' single points, 3 runs (1 to 3 atoms): 29 to 800 s each on 8 vCPUs (AMD EPYC).", "relaxations with the treatment undone, on the learned potential PET-MAD-S (1.6): 29 s on 16 vCPUs (Intel Xeon Platinum 8259CL).", "HSE06 single points in our DFT code, from r²SCAN+rVV10's states, 2 runs (128 to 130 atoms): 46 to 77 s each on one H200.", "basin hopping on the learned potentials PET-MAD-XS and PET-MAD-S (1.6), 2 runs (130 atoms): 1,556 to 1,882 s each on 16 vCPUs (AMD EPYC).", "r²SCAN+rVV10 relaxations of a coverage's candidates in our DFT code, with other functionals' single points (130 atoms): 4,592 s on 16 vCPUs (Intel Xeon).", "r²SCAN+rVV10 relaxations of the surfaces that products leave behind, in our DFT code, with other functionals' single points (127 atoms): 426 s on 16 vCPUs (AMD EPYC)."]}